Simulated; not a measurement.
{"formula": "NiSb2O4", "space_group": "P4_2/mbc", "property": "Bader charges", "method": {"name": "r²SCAN+U (U = 2.4 eV on Ni), with Bader's analysis of the density", "program": "our DFT code", "known_error": "In our tests on over 100 crystals, our DFT code's and VASP's mean charges of an element differed by 0.01 e in the median, and by about 0.3 e at most, in perchlorates, where our DFT code's match a calculation with all the electrons."}, "notes": ["A Bader charge is not an oxidation state: in a salt it's usually smaller, and in an alloy it also counts how the atoms share the space.", "Our own script averages the atoms' charges, and gives any maximum of the density on a bond between two like atoms of a non-metal or metalloid to those atoms.", "The values leave out spin–orbit coupling.", "The remaining notes are on the crystal's structure and ground state.", "In our tests on oxides of divalent Mn or Ni, the gap in r²SCAN with a U was mostly too narrow, by up to 1.8 eV.", "r²SCAN+U can choose the wrong magnetic order, or give one to a crystal that really has none."], "values": {"mean_charges_e": {"Ni": 1.36, "Sb": 1.9, "O": -1.29}, "mean_basin_volumes_Å3": {"Ni": 8.7, "Sb": 22.0, "O": 13.3}}, "structure": {"cell": {"a": 8.436, "c": 5.948}, "sites": [["Ni", "4d", 0, 0.5, 0.25], ["Sb", "8h", 0.1645, 0.1725, 0], ["O", "8g", 0.1767, 0.6767, 0.25], ["O", "8h", 0.1367, 0.4011, 0]], "relaxed_in": "r²SCAN+U (U = 2.4 eV on Ni)", "starting_structure": "a measured one from the Crystallography Open Database"}, "ground_state": {"method": "r²SCAN+U", "program": "our DFT code", "energy_above_hull_meV_per_atom": 0, "magnetic_order": "antiferromagnetic"}, "run_times": {"this_property": ["Our DFT code, r²SCAN+U single point with Bader charges (28 atoms, 175 k-points, spin-polarised): 42 s on 16 vCPUs (AMD EPYC)."]}}